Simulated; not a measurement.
{"formula": "LiNb2O4", "space_group": "Pnnm", "property": "relaxed structure and formation energy", "method": {"name": "r²SCAN", "program": "dft", "known_error": "On oxides and halides in our tests, it missed measured formation enthalpies by 0.07 eV per atom and volumes by 1% on average. Its competing phases and elements may have used any of our builds. Put on one zero, their energies agreed within 0.13 meV per atom in nine of ten, but about one magnetic run in fifty ended in another state."}, "notes": ["A learned potential took the relaxation's first steps, and DFT finished it. No distortion of lower symmetry was looked for, except any that an order of spins or orbitals brings, so the crystal may be unstable against one.", "The hull is built from a list of measured and predicted phases of these elements, in the same method. Most of those were relaxed by a learned potential and then loosely by DFT, which in a few left the potential's cell as it was.", "In our tests the cohesive energies of 22 transition metals missed by 0.4 eV per atom on average, and a compound carries its elements' errors in proportion.", "The states at the Fermi level are averaged over about 0.1 eV.", "A label such as O1 counts that element's sites, in the structure's order.", "The formation energy is relative to bcc Li, bcc Nb and O₂ molecules.", "The relaxed crystal is itself among the listed phases, one from the Materials Project.", "Without a U, r²SCAN can turn an insulating oxide or halide with moments into a metal.", "r²SCAN can give a metal moments that are too large, or that the real one lacks, and can choose the wrong order."], "caution": "Some of these results are doubtful; see the notes after them.", "structure": {"cell": {"a": 5.101, "b": 10.465, "c": 2.933}, "sites": [["Li", "2a", 0, 0, 0], ["Nb", "4g", 0.3546, 0.2434, 0], ["O", "4g", 0.3018, 0.8628, 0], ["O", "4g", 0.329, 0.6286, 0]], "relaxed_in": "r²SCAN", "before_relaxation": {"source": "a calculated one from the Materials Project", "space_group": "Pnnm", "cell": {"a": 5.165, "b": 10.727, "c": 2.973}, "sites": [["Li", "2a", 0, 0, 0], ["Nb", "4g", 0.3365, 0.243, 0], ["O", "4g", 0.3181, 0.8622, 0], ["O", "4g", 0.3447, 0.6302, 0]]}}, "values": {"formation_energy_eV_per_atom": -2.583, "energy_above_hull_meV_per_atom": 103, "cohesive_energy_eV_per_atom": 6.27, "band_gap_eV": 0.0, "states_at_fermi_level_per_eV_per_atom": 0.46, "unenhanced_sommerfeld_coefficient_mJ_per_K2_per_mol_of_atoms": 1.08, "density_g_per_cm3": 5.44, "volume_Å3_per_atom": 11.19, "magnetic_order": "ferromagnetic", "kind_of_order_is_decided_in_this_method": false, "net_moment_μB_per_formula_unit": 0.21, "dimensions_of_bonding": 3, "is_polar": false, "nearest_neighbours_Å": {"Nb–O": 2.08, "Li–O": 2.11}, "neighbours": {"Li": "6 O (2 at 2.11 and 4 at 2.17 Å) [LiO₆ octahedron, angles 83 to 97°]", "Nb": "6 O at 2.08 to 2.11 Å and 6 Nb (2 at 2.93 and 4 at 2.95 Å) [NbO₆ trigonal prism]", "O1": "3 Nb (1 at 2.08 and 2 at 2.09 Å) and 1 Li at 2.11 Å", "O2": "3 Nb (1 at 2.10 and 2 at 2.11 Å) and 2 Li at 2.17 Å"}, "shortest_distances_of_other_pairs_Å": {"Li–Li": 2.93, "Li–Nb": 3.12}, "lowest_mixture_of_other_formulas": [{"formula": "LiNbO2", "space_group": "P6_3/mmc", "share_of_atoms": 0.571, "formation_energy_eV_per_atom": -2.607, "structure_is_from": "the Materials Project"}, {"formula": "NbO2", "space_group": "I4_1/a", "share_of_atoms": 0.429, "formation_energy_eV_per_atom": -2.793, "structure_is_from": "the Materials Project"}], "energy_above_that_mixture_meV_per_atom": 103}, "notes_on_the_results": {"notes": ["Through its 6 O, Li shares edges with 2 Li and 6 Nb, and corners with 6 Nb. Through its 6 O, Nb shares edges with 3 Li and 6 Nb, and corners with 3 Li.", "Another structure of this formula, one built by analogy in space group Pbcm, lies 7 meV per atom above the crystal.", "The magnetic order is undecided, since a rougher run with opposed spins, which are slight within the atomic spheres, ended near or below parallel spins and wasn't followed up."]}, "run_times": {"relaxation_and_ground_state": ["The learned potential PET-MAD, first guess at the structure, which DFT may not use (14 atoms): 11 s on 4 vCPUs (AMD EPYC).", "r²SCAN single point, 10 runs (14 atoms): from 7 s (112 k-points, light settings) to 19 s (112 k-points, spin-polarised, light settings) on 4 vCPUs (AMD EPYC), summing to 2.4 min.", "r²SCAN single point, 3 runs (spin-polarised): from 8 s (28 atoms, 64 k-points, light settings) to 24 s (14 atoms, 560 k-points) on 16 vCPUs (AMD EPYC), summing to 43 s.", "r²SCAN relaxation, 2 runs (14 atoms, spin-polarised, 7 steps): 23 s (252 k-points) and 45 s (560 k-points) on 16 vCPUs (AMD EPYC).", "r²SCAN single point with band energies (14 atoms, 560 k-points, bands at 273 k-points, spin-polarised): 26 s on 16 vCPUs (AMD EPYC).", "Together these used 47 vCPU-minutes."]}}